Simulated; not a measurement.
{"formula": "PtAuSn2", "space_group": "Pmmn", "property": "Mössbauer parameters", "of": {"nucleus": "119Sn"}, "method": {"name": "r²SCAN", "program": "dft", "known_error": "In our tests its isomer shifts missed 27 measured ones by 0.12 mm/s on average, and its splittings were typically a quarter off, and too large for tin(II)."}, "notes": ["The parameters are for atoms at rest. Velocities are for the γ ray of 23.87 keV. The splitting has the sign of eQVzz, for the excited level's tabulated quadrupole moment Q of −132 mb (Stone, IAEA, INDC(NDS)-0833, 2021). A site's number counts its element's sites in the structure's order.", "The isomer shift is against CaSnO₃ or SnO₂, from the density at the nucleus by a straight line that is fitted to the measured shifts of 27 sites. How well it ranks similar crystals hasn't been tested.", "Spin–orbit coupling is left out, which can move the gradients at and beside Pt, Au and Sn. In our tests it moved some heavy elements' by next to nothing, and Bi's in Bi₂Se₃ by over half.", "Where the asymmetry is near 1, the signs and Vzz's axis say little."], "caution": "The crystal's structure or ground state is in some doubt; see the notes after the results.", "values": {"sites": {"Sn1": {"isomer_shift_mm_per_s": 1.89, "quadrupole_splitting_mm_per_s": -1.04, "Vzz_1e21_V_per_m2": 11.0, "asymmetry": 0.92, "Vzz_axis": "along a"}, "Sn2": {"isomer_shift_mm_per_s": 2.25, "quadrupole_splitting_mm_per_s": 2.05, "Vzz_1e21_V_per_m2": -23.0, "asymmetry": 0.69, "Vzz_axis": "along c (towards a neighbouring Au)"}}, "mean_isomer_shift_mm_per_s": 2.07}, "structure": {"origin_choice": 2, "cell": {"a": 3.821, "b": 4.926, "c": 9.325}, "sites": [["Pt", "2a", 0.25, 0.25, 0.1647], ["Au", "2b", 0.25, 0.75, 0.3402], ["Sn", "2b", 0.25, 0.75, 0.0415], ["Sn", "2b", 0.25, 0.75, 0.627]], "relaxed_in": "r²SCAN", "starting_structure": "a calculated one from the Alexandria database"}, "ground_state": {"method": "r²SCAN", "program": "dft", "energy_above_hull_meV_per_atom": 62, "magnetic_order": "none"}, "notes_on_the_results": {"notes": ["By Löwdin's projections, Sn1's valence shell holds 1.48 s and 2.57 p electrons, of which the p orbital along the axis of Vzz holds 0.75 electrons, and the two across it 0.91 each on average; Sn2's valence shell holds 1.66 s and 2.61 p electrons, of which the p orbital along the axis of Vzz holds 1.00 electrons, and the two across it 0.80 each on average. These counts move charge from anions to cations, so they compare only between sites with like neighbours, and to about 0.03 electron. In our tests an imbalance of under 0.2 electron followed the gradient poorly. In a few test crystals an s electron was worth about +3.6 mm/s of shift, and a p electron −0.4.", "The remaining notes are on the crystal's structure and ground state.", "Another structure of this formula, one built by analogy with a form of PdAuSn₂, in space group P-3m1, lies 49 meV per atom below the crystal."]}, "run_times": {"this_property": ["r²SCAN single point with electric field gradients, 2 runs (8 atoms): 15 s (1,080 k-points) and 32 s (2,160 k-points) on 16 vCPUs (Intel Xeon).", "r²SCAN single point (8 atoms, 504 k-points): 43 s on 4 vCPUs (Intel Xeon).", "Together these used 15 vCPU-minutes."]}}